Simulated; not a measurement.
{"formula": "FeGe", "space_group": "P2_13", "property": "vacancy", "of": {"defect": "Fe vacancy", "charge": 0}, "method": {"name": "r²SCAN supercell, relaxed in a fixed cell", "program": "dft", "known_error": "In 25 pure metals the vacancy's energy was 0.3 eV from the measured one on average and up to 1.1 eV off; no alloy or metallic compound was checked, and of magnetic compounds only two oxides, whose O vacancies were 0.3 and 0.9 eV too high."}, "notes": ["It is in an antiferromagnetic supercell of 64 atoms that repeats every 9.6 Å.", "In the compound the chemical potential of Fe is at most its element's, and wherever it is lower, the vacancy costs less by as much.", "The remaining notes are on the crystal's structure and ground state.", "A real form can lie above another if it is made at high pressure or temperature. DFT can also misrank two forms, as r²SCAN puts rutile above anatase, and hcp Co above bcc.", "r²SCAN puts the magnetic metals Cr, Fe and Co too low in energy beside many of their compounds, so one that has been made can seem unstable, most of all where that element is among its competing phases.", "r²SCAN can give a metal moments that are too large, or that the real one lacks, and can choose the wrong order."], "caution": "The crystal's structure or ground state is in some doubt; see the notes after the results.", "structure": {"cell": {"a": 4.723}, "sites": [["Fe", "4a", 0.1146, 0.1146, 0.1146], ["Ge", "4a", 0.4074, 0.4074, 0.4074]], "relaxed_in": "r²SCAN", "starting_structure": "a measured one from the Crystallography Open Database"}, "values": {"formation_energy_with_its_atom_put_in_its_element_eV": 0.4, "the_same_with_no_atom_moved_eV": 0.71, "element_as": "ferromagnetic bcc Fe (space group Im-3m)", "change_of_net_moment_muB": 2.0}, "ground_state": {"method": "r²SCAN", "program": "dft", "energy_above_hull_meV_per_atom": 164, "magnetic_order": "antiferromagnetic"}, "notes_on_the_results": {"notes": ["Relaxing moves the nearest atoms: 7 Ge by between 0.18 Å inwards and 0.04 Å outwards; 2 Fe by 0.05 Å outwards on average.", "A learned potential (PET-OMat) gave DFT its first guess, and found no other low minimum by pushing the atoms around this vacancy.", "The remaining notes are on the crystal's structure and ground state.", "Another structure of this formula, one from the Materials Project in space group P6/mmm, lies 105 meV per atom below the crystal.", "In its magnetic order, a distortion strains the crystal by up to 1.7% and shifts atoms by up to 0.09 Å, which is averaged out in the structure that is given."]}, "run_times": {"this_property": ["The learned potential PET-OMat, relaxations of a supercell with a vacancy (63 atoms, 1 defect position): 29 s on 16 vCPUs (AMD EPYC).", "r²SCAN relaxation in a fixed cell, 2 runs (3×3×3 k-mesh, spin-polarised, 5 steps): 3.9 min (64 atoms) and 5.0 min (63 atoms) on 16 vCPUs (AMD EPYC).", "r²SCAN single point, 2 runs (spin-polarised): 47 s (8 atoms, 1,536 k-points) and 2.8 min (63 atoms, 3×3×3 k-mesh) on 16 vCPUs (AMD EPYC).", "r²SCAN single point (8 atoms, 216 k-points, spin-polarised): 26 s on 4 vCPUs (AMD EPYC).", "r²SCAN single point (63 atoms, 192 k-points, spin-polarised): 8.9 min on 32 vCPUs (AMD EPYC).", "Together these used 8.3 vCPU-hours.", "Its runs, timed or not, include those on the perfect crystal, but not any shared ones behind its element's energy."]}}